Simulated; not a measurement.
{"formula": "TlCuThTe3", "space_group": "Cmcm", "property": "spin–orbit splittings at the band edges", "method": {"name": "r²SCAN with spin–orbit coupling", "program": "dft", "known_error": "In our tests on 11 semiconductors with no atom heavier than tellurium, r²SCAN's split-off energies were typically 5% under the measured ones (in Carrier and Wei, arXiv:cond-mat/0403409), while its gaps are usually too narrow, and its spin splittings have had only one test against measurement (Sakano et al., arXiv:1205.3005)."}, "notes": ["The bands, and so the gap, were made self-consistent with spin–orbit coupling, with no atom moved.", "The crystal has an inversion, which with time reversal keeps every level twofold, so no band's spins are split.", "Coordinates of k are in the reciprocal axes of the conventional cell.", "The remaining notes are on the crystal's structure and ground state.", "r²SCAN+rVV10 puts Cu's and Ag's filled d levels too high, so such a compound's gap is typically 0.6 to 1.1 eV too narrow, and can close."], "structure": {"cell": {"a": 4.366, "b": 15.174, "c": 11.509}, "sites": [["Tl", "4c", 0, 0.2483, 0.25], ["Cu", "4c", 0, 0.5316, 0.25], ["Th", "4a", 0, 0, 0], ["Te", "4c", 0, 0.927, 0.25], ["Te", "8f", 0, 0.3623, 0.5686]], "relaxed_in": "r²SCAN+rVV10", "starting_structure": "a calculated one from the Open Quantum Materials Database"}, "values": {"r²SCAN_gap_without_the_coupling_eV": 1.39, "r²SCAN_gap_with_the_coupling_eV": 1.29, "valence_top_at": "near k = (0, 0.48, 0.06)", "conduction_bottom_at": "zone-boundary point k = (0, 1, 0)", "valence_spin_splitting_meV": 0, "valence_spin_splitting_coefficient_α_eV_Å": 0, "conduction_spin_splitting_meV": 0, "conduction_spin_splitting_coefficient_α_eV_Å": 0}, "ground_state": {"method": "r²SCAN+rVV10", "program": "dft", "energy_above_hull_meV_per_atom": 0, "magnetic_order": "none"}, "notes_on_the_results": {"notes": ["Without the coupling, neither edge is a threefold level that lies clear of the other bands, so no split-off energy is given."]}, "run_times": {"this_property": ["r²SCAN single point, 2 runs (12 atoms): 11 s (24 k-points) and 18 s (120 k-points) on 4 vCPUs (AMD EPYC).", "r²SCAN single point with band energies (12 atoms, 24 k-points, bands at 49 k-points): 8 s on 16 vCPUs (AMD EPYC).", "r²SCAN single point with band energies, 2 runs (12 atoms, 24 k-points): 12 s (bands at 10 k-points) and 14 s (bands at 11 k-points) on 4 vCPUs (AMD EPYC).", "r²SCAN+SOC single point with band energies (12 atoms, 24 k-points, with a search for the band edges): 4.5 min on 16 vCPUs (AMD EPYC).", "Together these used 77 vCPU-minutes."]}}